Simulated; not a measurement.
{"formula": "CaSeO3", "space_group": "P2_1/c", "property": "lattice thermal conductivity", "of": {"temperature_K": 600}, "method": {"name": "the phonons' Boltzmann equation with three-phonon, four-phonon and isotope scattering, and wave-like tunnelling between branches, on forces from r²SCAN", "program": "The DFT code, phono3py 4.13 and FourPhonon 1.3, with our own scripts for the force constants", "known_error": "In our test of r²SCAN near 300 K on 7 crystals with such strongly damped phonons, it was typically a factor of 1.4 from the measured value, and mostly too low."}, "notes": ["The crystal is taken as perfectly ordered, and any mixing of its elements on one kind of site, as in a solid solution, would usually lower the conductivity, and greatly if their masses differ widely.", "The conductivity is a mean over directions, for the perfect lattice as it is at 0 K, whether or not that survives to this temperature.", "The force constants were fitted to the forces in 70 randomly displaced supercells, with Born charges found by perturbation theory with r²SCAN.", "The strongest bonds set the cubic forces' share, which says little of a loosely held atom.", "The carriers' medians are weighted by the heat that each mode carries, and that of the free path needn't be the product of the other two. These medians follow whichever modes still carry the heat, so more scattering can raise them.", "Branches are counted from the lowest at each wavevector.", "The phonons' mesh has 343 wavevectors, and a listed mode's share of the heat is that of all its equivalent wavevectors together. The modes nearest Γ also stand for the longer waves that the mesh misses, so their shares, and those of the lowest frequencies, depend on the mesh. The four-phonon rates are sampled at random, so the lifetime and share of a mode that is scattered mostly that way can be far off.", "Tunnelling between branches is in the conductivity, and is left out of the shares of the heat and of the medians.", "The grains' walls are taken to scatter every phonon. The values by axis within one grain have the bulk crystal's tunnelling.", "An element's sites are numbered in the order in which the structure lists them.", "Wavevectors q are in the reciprocal axes of the conventional cell.", "The remaining notes are on the crystal's structure and ground state.", "The gap in r²SCAN is typically 20 to 30% too narrow, by our tests."], "caution": "Some of these results are doubtful; see the notes after them.", "values": {"conductivity_W_per_m_K": 1.7, "conductivity_by_axis_W_per_m_K": {"a": 1.3, "b": 1.9, "c": 1.8}, "principal_conductivities_W_per_m_K": [1.2, 1.9, 1.9], "isotopically_pure_conductivity_W_per_m_K": 1.7, "conductivity_in_100_nm_grains_W_per_m_K": 1.5, "conductivity_by_axis_within_one_100_nm_grain_W_per_m_K": {"a": 1.1, "b": 1.8, "c": 1.6}, "frequency_below_which_heat_is_carried_in_100_nm_grains_cm-1": {"50%": 62, "90%": 217}, "percent_of_heat_by_the_lowest_three_branches_in_100_nm_grains": 67, "lattice_thermal_diffusivity_mm2_per_s": 0.62, "isochoric_heat_capacity_MJ_per_m3_K": 2.71, "heat_carriers": {"median_free_path_nm": 7.6, "median_speed_km_per_s": 2.8, "median_lifetime_ps": 2.5, "percent_of_heat_capacity_that_carries_half_the_heat": 0.84}, "frequency_below_which_heat_is_carried_cm-1": {"50%": 58, "90%": 199}, "percent_of_heat_by_frequency_cm-1": {"0 to 50": 40, "50 to 100": 35, "100 to 150": 11, "150 to 200": 3, "200 to 250": 3, "250 to 300": 2, "300 to 350": 0, "350 to 400": 0, "over 400": 5}, "percent_of_heat_by_branch": {"1": 30, "2": 23, "3": 18, "4": 4, "5": 2, "6": 2, "7 to 60": 21}, "modes_that_carry_the_most_heat": [{"branch": 1, "at": "q = (1/7, 0, −1/7)", "equivalent_wavevectors": 2, "frequency_cm-1": 16, "speed_km_per_s": 2.8, "lifetime_ps": 26, "percent_of_heat": 3.0}, {"branch": 1, "at": "q = (1/7, 1/7, −1/7)", "equivalent_wavevectors": 4, "frequency_cm-1": 27, "speed_km_per_s": 2.9, "lifetime_ps": 14, "percent_of_heat": 2.8}, {"branch": 3, "at": "q = (0, 1/7, 0)", "equivalent_wavevectors": 2, "frequency_cm-1": 45, "speed_km_per_s": 6.1, "lifetime_ps": 5.2, "percent_of_heat": 2.5}, {"branch": 1, "at": "q = (0, 0, 1/7)", "equivalent_wavevectors": 2, "frequency_cm-1": 17, "speed_km_per_s": 2.6, "lifetime_ps": 26, "percent_of_heat": 2.3}, {"branch": 3, "at": "q = (1/7, 0, −1/7)", "equivalent_wavevectors": 2, "frequency_cm-1": 36, "speed_km_per_s": 4.6, "lifetime_ps": 7.3, "percent_of_heat": 2.1}, {"branch": 2, "at": "q = (0, 1/7, 0)", "equivalent_wavevectors": 2, "frequency_cm-1": 23, "speed_km_per_s": 3.3, "lifetime_ps": 15, "percent_of_heat": 2.1}, {"branch": 3, "at": "q = (0, 1/7, 1/7)", "equivalent_wavevectors": 4, "frequency_cm-1": 58, "speed_km_per_s": 5.3, "lifetime_ps": 2.8, "percent_of_heat": 1.8}, {"branch": 3, "at": "q = (1/7, 1/7, −1/7)", "equivalent_wavevectors": 4, "frequency_cm-1": 55, "speed_km_per_s": 5.2, "lifetime_ps": 2.8, "percent_of_heat": 1.8}], "heat_capacity_weighted_anharmonic_linewidth_percent_of_frequency": 6.0, "cubic_forces_at_classical_thermal_displacements_percent_of_harmonic": 22, "four_phonon_percent_of_heat_carrying_phonons_scattering": 17, "tunnelling_percent_of_conductivity": 32}, "structure": {"cell": {"a": 6.4, "b": 6.795, "c": 8.184, "beta": 127.21}, "sites": [["Ca", "4e", 0.1502, 0.1282, 0.3757], ["Se", "4e", 0.3548, 0.6624, 0.5976], ["O", "4e", 0.0862, 0.6853, 0.9812], ["O", "4e", 0.2108, 0.028, 0.9307], ["O", "4e", 0.3972, 0.5837, 0.8129]], "relaxed_in": "r²SCAN", "starting_structure": "a calculated one from the Materials Project"}, "ground_state": {"method": "r²SCAN", "program": "dft", "energy_above_hull_meV_per_atom": 0, "magnetic_order": "none"}, "notes_on_the_results": {"notes": ["The direction of the lowest principal value lies 12° from a.", "The conductivity would be 19% higher without four-phonon scattering, and unchanged in the relaxation-time approximation.", "Our own correction for the longest sound waves, which phono3py's mesh samples poorly, gives 10% of the conductivity.", "Tunnelling isn't calculated again for the mean values without four-phonon scattering, with one isotope of each element and in grains, but is held at 0.54 W/(m K).", "By the fitted force constants, the lowest optical mode at Γ is 90 cm⁻¹, with 49% of its kinetic energy on Se, 32% on O (17% on O1) and 19% on Ca; and the lowest mode of the waves that double the cell, at q = (1/2, 0, 1/2), is 58 cm⁻¹, with 45% of its kinetic energy on Se, 30% on O (12% on O1 and 10% on O3) and 24% on Ca.", "At 600 K its phonons are strongly damped. Heat then also shifts their frequencies, which is left out, and can change the value by a third or more.", "A separate calculation of its harmonic spectrum, by frozen waves, found no imaginary mode at its own wavevectors.", "The remaining notes are on the crystal's structure and ground state.", "Learned potentials relaxed some other structures of this formula and put them higher, and DFT didn't calculate them, so one may still be lower."]}, "run_times": {"this_property": ["Drawing of randomly displaced supercells: 3 s on 4 vCPUs (AMD EPYC).", "r²SCAN single point, 62 runs: from 9 s (100 atoms, 2 k-points) to 25 s (100 atoms, 2×2×2 k-mesh) on 16 vCPUs (AMD EPYC), summing to 15 min.", "r²SCAN single point, 12 runs: from 18 s (80 atoms, 2 k-points) to 31 s (60 atoms, 4 k-points) on 4 vCPUs (AMD EPYC), summing to 5.1 min.", "r²SCAN DFPT permittivity and Born charges with their ground state (20 atoms, 36 k-points, further k-points of its own for the field's response): 12 s on 16 vCPUs (AMD EPYC).", "phono3py and FourPhonon, phonon Boltzmann transport with three-phonon scattering and randomly sampled four-phonon processes, after a fit of force constants to given forces (20 atoms, 343 three-phonon q-points): 7.0 min on 16 vCPUs (AMD EPYC).", "Together these used 6.2 vCPU-hours."]}}